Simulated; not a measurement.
{"formula": "BaMgSi", "space_group": "Pnma", "property": "dielectric response", "method": {"name": "r²SCAN perturbation theory, at 0 K", "program": "dft", "known_error": "In our tests against measurements, in r²SCAN, electronic permittivities were typically 5% off (81 crystals)."}, "caution": "Some of these results are doubtful; see the notes after them.", "structure": {"cell": {"a": 8.227, "b": 4.787, "c": 8.505}, "sites": [["Ba", "4c", 0.0125, 0.25, 0.18], ["Mg", "4c", 0.1411, 0.25, 0.5672], ["Si", "4c", 0.2989, 0.25, 0.8928]], "relaxed_in": "r²SCAN", "starting_structure": "a calculated one from the Open Quantum Materials Database"}, "values": {"static_permittivity": null, "electronic_permittivity": null, "ionic_permittivity": null, "refractive_index": null, "principal_refractive_indices": null, "birefringence": null, "reflectance_below_the_gap": null, "electronic_polarisability_Å3_per_formula_unit": null, "static_permittivity_tensor": null, "electronic_permittivity_tensor": null, "born_charges_e": null, "infrared_active_frequencies_cm-1": null, "permittivity_that_each_adds": null, "other_optical_frequencies_cm-1": null, "highest_polar_longitudinal_frequency_cm-1": null}, "ground_state": {"method": "r²SCAN", "program": "dft", "energy_above_hull_meV_per_atom": 53, "magnetic_order": "none"}, "notes_on_the_results": {"notes": ["The k-mesh may be coarse for the vibrations. It wasn't refined further, since a small error in their forces would change the static permittivity by under 4%.", "The numbers that follow are only as calculated, and are too unsure to count as results. In r²SCAN the least direct gap is only 0.29 eV, under our limit of 0.3 eV, below which the response to a field may not be converged.", "Electronic permittivity ε∞, with the ions held: 18.20 along a, 22.74 along b and 20.94 along c, with a mean of 20.63. Well below the gap and above the vibrations, the mean gives a refractive index of 4.542, and the birefringence is 0.503. The least direct gap is only 0.29 eV in r²SCAN, whose gaps are usually too narrow, so the electronic permittivity and the figures that grow with it may be too large. In our tests r²SCAN's ε∞ was 7% above measurement in GaAs, but 29% in Cu₂O, whose band edge has d states.", "Born charges in e, as means over directions: Ba +2.59, Mg +1.53 (principal values +1.03, +1.67 and +1.90), Si −4.13.", "Static permittivity, with the ions free and the cell held: 32.0 along a, 33.8 along b and 39.2 along c, with a mean of 35.0. Of the 14.4 that the ions add to the mean permittivity, 4.20 comes from the vibration at 132 cm⁻¹ (kinetic energy 63% Si and 27% Ba), 2.05 from that at 134 cm⁻¹ (43% Si, 30% Mg and 27% Ba) and 1.98 from that at 248 cm⁻¹ (54% Mg and 46% Si). The lowest vibration that adds 0.1 or more is at 60 cm⁻¹ (91% Ba), and adds 0.30. The polar vibrations' mean frequency, weighted by what each adds and taken over inverse squares, is 142 cm⁻¹.", "Optical vibrations at Γ, without the longitudinal shift, run from 60 to 265 cm⁻¹, and number 33. The lowest optical vibration's kinetic energy is 91% Ba, and the highest one's 65% Mg and 33% Si. With the field that a long polar wave brings, the highest frequency in any direction is 281 cm⁻¹, and that vibration's kinetic energy is 59% Si and 40% Mg.", "The remaining notes are on the crystal's structure and ground state.", "The crystal lies 53 meV per atom above another structure of this formula, a measured one (COD 9008329) in space group P4/nmm.", "In r²SCAN, a gap as narrow as this crystal's is often half the real one, or less."]}, "run_times": {"this_property": ["r²SCAN DFPT Γ-point phonons, permittivity and Born charges with their ground state (12 atoms, 128 k-points, 1,458-point k-mesh for the density and further k-points of its own for the field's response): 2.1 min on 16 vCPUs (AMD EPYC)."]}}